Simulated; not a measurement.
{"formula": "Rb2USi4O12", "space_group": "P-1", "property": "refractive index and optical absorption", "method": {"name": "r²SCAN with spin–orbit coupling, by independent particles, with the shift that would give HSE06's gap without the coupling, and without excitons, local fields or phonons", "program": "dft", "known_error": "In our tests it missed 15 measured gaps of compounds of Tl, Pb or Bi by 0.4 eV on average, mostly too low, and eight refractive indices were 4% too high."}, "notes": ["Each transition is smeared by 0.1 eV, which limits how well an onset is placed.", "The onsets share the error of HSE06's gap.", "The remaining notes are on the crystal's structure and ground state.", "Where empty 5f levels set the gap, that in r²SCAN can be far narrower than a hybrid functional's, and we haven't tested it against measurement.", "With spin–orbit coupling a gap in r²SCAN is usually too narrow, so it needn't be nearer the real one than the gap without."], "caution": "Some of these results are doubtful; see the notes after them.", "structure": {"cell": {"a": 6.826, "b": 8.348, "c": 11.243, "alpha": 72.92, "beta": 88.63, "gamma": 77.51}, "sites": [["Rb", "2i", 0.1788, 0.2302, 0.3538], ["Rb", "2i", 0.199, 0.1859, 0.993], ["U", "2i", 0.3214, 0.7853, 0.8278], ["Si", "2i", 0.0327, 0.8211, 0.289], ["Si", "2i", 0.2995, 0.7442, 0.5174], ["Si", "2i", 0.3233, 0.3636, 0.6232], ["Si", "2i", 0.3819, 0.6313, 0.1689], ["O", "2i", 0.0536, 0.0083, 0.8208], ["O", "2i", 0.148, 0.2597, 0.6377], ["O", "2i", 0.1408, 0.6462, 0.8598], ["O", "2i", 0.1639, 0.8611, 0.3922], ["O", "2i", 0.1693, 0.6723, 0.2373], ["O", "2i", 0.2189, 0.5661, 0.5674], ["O", "2i", 0.2764, 0.8441, 0.6187], ["O", "2i", 0.3718, 0.758, 0.0299], ["O", "2i", 0.4266, 0.4309, 0.1788], ["O", "2i", 0.4423, 0.3277, 0.7532], ["O", "2i", 0.4675, 0.3058, 0.5193], ["O", "2i", 0.496, 0.0783, 0.2023]], "relaxed_in": "r²SCAN", "starting_structure": "a measured one from the Crystallography Open Database"}, "values": {"refractive_index_at_long_wavelengths": 1.59, "electronic_permittivity": 2.54, "refractive_index_at_589_nm": 1.61, "refractive_index_at_589_nm_by_polarisation": {"at 52° from b": 1.59, "at 7° from c": 1.59, "at 35° from a": 1.64}, "birefringence_at_long_wavelengths": 0.056, "birefringence_at_589_nm": 0.056, "abbe_number": 58, "onset_of_direct_absorption_at_1_per_μm_eV": 5.05, "onset_above_band_gap_eV": 0.49, "onset_of_direct_absorption_at_10_per_μm_eV": 6.19, "direct_absorption_at_589_nm_per_μm": 0, "efficiency_of_an_ideal_solar_cell_0.5_μm_thick_by_direct_absorption_percent": 0.0}, "ground_state": {"method": "r²SCAN", "program": "dft", "energy_above_hull_meV_per_atom": 0, "magnetic_order": "none"}, "notes_on_the_results": {"notes": ["Every transition is moved up by 1.97 eV, which without the coupling would make the least direct gap 4.84 eV, as in HSE06. The coupling narrows r²SCAN's least direct gap by 0.28 eV, to 2.59 eV, which the shift makes 4.56 eV. It narrows r²SCAN's band gap by 0.29 eV, and the same change turns the 4.84 eV in HSE06 into 4.55 eV.", "Direct absorption that is under 1 per μm, but can still matter in a thick piece, begins at the least direct gap of 4.56 eV.", "Some polarisation reaches 1 per μm at 4.97 eV, and at 5.40 eV all of them do, a spread of 0.43 eV. The first polarisation lies at 54° from c and the last at 33° from a, 78° apart.", "Up to 12 eV, the mean ε₂, smoothed, has peaks of 0.53 at 5.7 eV, 0.65 at 6.3 eV, 0.65 at 7.6 eV and 2.9 at 11.6 eV.", "Without the coupling, by the same functional and shift, absorption would reach 1 per μm at 5.38 eV, which is 0.54 eV above its band gap of 4.84 eV; the spread between polarisations would be 0.43 eV; the index at 589 nm would be 1.61; the Abbe number would be 57.2; a film's efficiency would be 0.0%.", "With an empty 5f shell, the real absorption can begin far under HSE06's gap. UO₃'s begins about 1 eV under it (Wei et al., Chem. Sci. 16, 6744, 2025), and uranyl salts absorb from 2.5 eV (Skrodzki et al., Sci. Rep. 8, 11629, 2018), though our HSE06 gives UO₂F₂ a gap of 5.0 eV. r²SCAN misplaces the f levels of uranium, so the transitions from or to them are unreliable.", "A uranyl group also absorbs light from about 2.5 eV (Skrodzki et al., 2018, Sci. Rep. 8, 11629), by an excitation within the group, which a band gap leaves out."]}, "run_times": {"this_property": ["r²SCAN single point (38 atoms, 18 k-points): 21 s on 16 vCPUs (AMD EPYC).", "HSE06 single point with band energies (38 atoms, 18 k-points, bands at 8 k-points): 7.6 min on 32 vCPUs (AMD EPYC).", "r²SCAN+SOC single point with band energies (38 atoms, 18 k-points, with a search for the band edges over many further k-points): 41 min on 16 vCPUs (AMD EPYC).", "r²SCAN+SOC single point with independent-particle optics (38 atoms, 18 k-points, 144-point k-mesh for the optics, 294 empty bands): 56 min on 32 vCPUs (AMD EPYC).", "r²SCAN single point with independent-particle optics, 2 runs (38 atoms, 147 empty bands): 4.2 min (18 k-points, 144-point k-mesh for the optics) and 8.3 min (32 k-points) on 16 vCPUs (AMD EPYC).", "Together these used 48 vCPU-hours."]}}